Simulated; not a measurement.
{"formula": "Li5AlO4", "space_group": "Pbca", "property": "effective masses", "method": {"name": "r²SCAN without spin–orbit coupling or phonons, as the bare bands' conductivity masses, averaged over each edge's carriers at 300 K", "program": "The DFT code and BoltzTraP2 26.3.1", "known_error": "We have no test on bands as narrow as its holes', whose masses depend strongly on the functional, and whose real carriers often hop as small polarons, while in our tests the electrons' masses of 12 semiconductors were 8% off HSE06's."}, "notes": ["A carrier's mass is the harmonic mean over directions.", "The distance to the next band is the least at one k-point, among the states within 0.1 eV of the edge.", "Coordinates of k are in the reciprocal axes of the conventional cell.", "The remaining notes are on the crystal's structure and ground state.", "The gap in r²SCAN is typically 20 to 30% too narrow, by our tests."], "values": {"electron_mass_mₑ": 0.61, "electron_masses_by_direction_mₑ": {"along b": 0.6, "along a": 0.61, "along c": 0.64}, "electron_density_of_states_mass_mₑ": 0.6, "effective_density_of_conduction_states_at_300_K_per_cm3": 1.2e+19, "conduction_bottom_at": "Γ", "distance_to_the_next_conduction_band_eV": 0.9, "hole_mass_mₑ": 14, "hole_masses_by_direction_mₑ": {"along b": 9.1, "along a": 19, "along c": 21}, "hole_density_of_states_mass_mₑ": 14, "effective_density_of_valence_states_at_300_K_per_cm3": 1.3e+21, "valence_top_at": "zone-boundary point k = (0, 0, 0.5)", "distance_to_the_next_valence_band_eV": 0.0}, "structure": {"cell": {"a": 8.909, "b": 9.066, "c": 9.032}, "sites": [["Li", "8c", 0.0992, 0.1445, 0.1269], ["Li", "8c", 0.1026, 0.6589, 0.8816], ["Li", "8c", 0.1315, 0.621, 0.1466], ["Li", "8c", 0.1384, 0.1018, 0.3856], ["Li", "8c", 0.1669, 0.6196, 0.6058], ["Al", "8c", 0.1162, 0.123, 0.8559], ["O", "8c", 0.0005, 0.2425, 0.9632], ["O", "8c", 0.0061, 0.5104, 0.7474], ["O", "8c", 0.2321, 0.243, 0.7519], ["O", "8c", 0.2387, 0.038, 0.9855]], "relaxed_in": "r²SCAN", "starting_structure": "a calculated one from the Materials Project"}, "ground_state": {"method": "r²SCAN", "program": "dft", "energy_above_hull_meV_per_atom": 0, "magnetic_order": "none"}, "notes_on_the_results": {"notes": ["Two bands meet at the valence top, to within 5 meV."]}, "run_times": {"this_property": ["r²SCAN single point with band energies, 6 runs (80 atoms, 3×3×3 k-mesh): from 9 s (bands at 1 k-point) to 1.9 min (bands at 320 k-points) on 16 vCPUs, summing to 6.6 min.", "BoltzTraP2, band interpolation and Boltzmann transport (80 atoms, 26 bands, 265 irreducible k-points): 5 s on 4 vCPUs (AMD EPYC).", "Together these used 1.8 vCPU-hours."]}}